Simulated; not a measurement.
{"formula": "RuAs4", "space_group": "P-1", "property": "electric field gradients and quadrupole couplings", "method": {"name": "r²SCAN", "program": "dft", "known_error": "In our tests on 74 crystals, 83 quadrupole couplings of various elements lay typically 10% from the measured ones, and within 25% four times in five, though small ones can be far off."}, "notes": ["The gradients are for atoms at rest. Vzz is the tensor's principal value of largest size. A coupling is the size of eQVzz/h, for the isotope's tabulated quadrupole moment Q (Stone, IAEA, INDC(NDS)-0833, 2021). A site's number counts its element's sites in the structure's order."], "caution": "Some of these results are doubtful; see the notes after them.", "values": {"sites": {"Ru1": {"Vzz_1e21_V_per_m2": 6.63, "asymmetry": 0.91, "isotope": "101Ru", "quadrupole_coupling_size_MHz": 73.8, "highest_NQR_line_MHz": 19.8}, "Ru2": {"Vzz_1e21_V_per_m2": -4.91, "asymmetry": 0.48, "isotope": "101Ru", "quadrupole_coupling_size_MHz": 54.6, "highest_NQR_line_MHz": 15.7}, "As1": {"Vzz_1e21_V_per_m2": -23.3, "asymmetry": 0.38, "Vzz_axis": "at 90° to its shortest bond (to As)", "isotope": "75As", "quadrupole_coupling_size_MHz": 175, "highest_NQR_line_MHz": 89.8}, "As2": {"Vzz_1e21_V_per_m2": -19.2, "asymmetry": 0.54, "Vzz_axis": "at 85° to its shortest bond (to As)", "isotope": "75As", "quadrupole_coupling_size_MHz": 145, "highest_NQR_line_MHz": 75.7}, "As3": {"Vzz_1e21_V_per_m2": -18.5, "asymmetry": 0.32, "Vzz_axis": "at 87° to its shortest bond (to As)", "isotope": "75As", "quadrupole_coupling_size_MHz": 139, "highest_NQR_line_MHz": 70.6}, "As4": {"Vzz_1e21_V_per_m2": -14.5, "asymmetry": 0.49, "Vzz_axis": "towards a neighbouring Ru", "isotope": "75As", "quadrupole_coupling_size_MHz": 109, "highest_NQR_line_MHz": 56.8}, "As5": {"Vzz_1e21_V_per_m2": -10.3, "asymmetry": 0.3, "Vzz_axis": "at 50° to its shortest bond (to As)", "isotope": "75As", "quadrupole_coupling_size_MHz": 77.1, "highest_NQR_line_MHz": 39.1}, "As6": {"Vzz_1e21_V_per_m2": -12.6, "asymmetry": 0.52, "Vzz_axis": "at 61° to its shortest bond (to As)", "isotope": "75As", "quadrupole_coupling_size_MHz": 94.7, "highest_NQR_line_MHz": 49.4}}}, "structure": {"cell": {"a": 5.067, "b": 7.607, "c": 8.086, "alpha": 110.53, "beta": 90.6, "gamma": 100.81}, "sites": [["Ru", "1a", 0, 0, 0], ["Ru", "2i", 0.0603, 0.6221, 0.3287], ["As", "2i", 0.1585, 0.1626, 0.7861], ["As", "2i", 0.1892, 0.7034, 0.8757], ["As", "2i", 0.2623, 0.4266, 0.4538], ["As", "2i", 0.3295, 0.9079, 0.5578], ["As", "2i", 0.3859, 0.1628, 0.2242], ["As", "2i", 0.3962, 0.6304, 0.1074]], "relaxed_in": "r²SCAN", "starting_structure": "a guess, made by putting other elements into another crystal's structure, and relaxing or resizing it with learned potentials"}, "ground_state": {"method": "r²SCAN", "program": "dft", "energy_above_hull_meV_per_atom": 30, "magnetic_order": "none"}, "notes_on_the_results": {"notes": ["By Löwdin's projections, As1's p orbital along the axis of Vzz holds 1.36 electrons, and the two across it 1.00 each on average; As2's p orbital along the axis of Vzz holds 1.32 electrons, and the two across it 1.01 each on average; As3's p orbital along the axis of Vzz holds 1.31 electrons, and the two across it 1.01 each on average. These counts move charge from anions to cations, so they compare only between sites with like neighbours, and to about 0.03 electron. In our tests such counts followed large changes of a gradient, but not always those of about 10%.", "Where the asymmetry is near 1, Vzz's sign and axis say little.", "The remaining notes are on the crystal's structure and ground state.", "At its size, the gap in r²SCAN is typically 20 to 40% too narrow, by our tests, and can be under half the real one."]}, "run_times": {"this_property": ["r²SCAN single point with electric field gradients (15 atoms, 160 k-points): 29 s on 16 vCPUs (Intel Xeon).", "r²SCAN single point (15 atoms, 160 k-points): 48 s on 16 vCPUs (Intel Xeon).", "Together these used 21 vCPU-minutes."]}}